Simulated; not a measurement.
{"formula": "ZrSiTe4", "space_group": "Cmc2_1", "property": "Bader charges", "method": {"name": "r²SCAN+rVV10, with Bader's analysis of the density", "program": "our DFT code", "known_error": "In our tests on over 100 crystals, our DFT code's and VASP's mean charges of an element differed by 0.01 e in the median, and by about 0.3 e at most, in perchlorates, where our DFT code's match a calculation with all the electrons."}, "notes": ["Sites are numbered by element in the order of the structure's list, and are given only where an element's atoms differ by 0.05 e or more.", "A Bader charge is not an oxidation state: in a salt it's usually smaller, and in an alloy it also counts how the atoms share the space.", "Our own script averages the atoms' charges, and gives any maximum of the density on a bond between two like atoms of a non-metal or metalloid to those atoms.", "The values leave out spin–orbit coupling.", "The remaining notes are on the crystal's structure and ground state.", "Without spin–orbit coupling, a narrow gap in r²SCAN+rVV10 of a compound of Sb, Te, Hg or Tl can be too wide as well as too narrow."], "structure": {"cell": {"a": 3.977, "b": 16.096, "c": 10.984}, "sites": [["Zr", "4a", 0, 0.1546, 0], ["Si", "4a", 0, 0.2691, 0.1919], ["Te", "4a", 0, 0.1258, 0.7218], ["Te", "4a", 0, 0.2194, 0.4183], ["Te", "4a", 0, 0.3986, 0.6863], ["Te", "4a", 0, 0.4807, 0.4676]], "relaxed_in": "r²SCAN+rVV10", "starting_structure": "a calculated one from the Alexandria database"}, "values": {"mean_charges_e": {"Zr": 1.67, "Si": 0.38, "Te": -0.51}, "charges_of_unlike_sites_e": {"Te1": -0.56, "Te2": -0.72, "Te3": -0.39, "Te4": -0.39}, "mean_basin_volumes_Å3": {"Zr": 14.7, "Si": 17.9, "Te": 35.8}}, "ground_state": {"method": "r²SCAN+rVV10", "program": "our DFT code", "energy_above_hull_meV_per_atom": 14, "magnetic_order": "none"}, "run_times": {"this_property": ["Our DFT code, r²SCAN+rVV10 single point with Bader charges (12 atoms, 120 k-points): 57 s on 4 vCPUs (AMD EPYC)."]}}